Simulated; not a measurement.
{"formula": "PtAl", "space_group": "P2_13", "property": "phonon-limited electrical resistivity", "method": {"name": "Harmonic phonons and their coupling to the electrons by linear response in PBEsol, with spin–orbit coupling, and then the Boltzmann equation, whose result our own script scales to the converged plasma energy", "program": "dft", "known_error": "In our tests on 16 heavy metals it gave 0.6 to 1.3 times the measured resistivities, and typically 0.85 times."}, "notes": ["The mesh of phonons stands for a supercell 15 Å wide. The electrons' smearing of 0.4 eV, with which the phonons were calculated, can hide a weak charge-density wave. For the sums over the Fermi surface, the phonons and their coupling were interpolated onto a much denser mesh.", "The wire is a square one along an edge of the cubic cell, whose walls scatter every electron diffusely. Wires in other directions may differ: in our two tests on cubic metals, they gave up to 7% more in NiAl, and about twice as much in ReO₃.", "In our tests on 19 superconductors, which were without spin–orbit coupling, λ in PBEsol missed the value inferred from experiment by a factor of 1.4 on average.", "It's in PBEsol since we don't run r²SCAN's linear response with spin–orbit coupling."], "caution": "Some of these results are doubtful; see the notes after them.", "structure": {"cell": {"a": 4.879}, "sites": [["Pt", "4a", 0.0951, 0.0951, 0.0951], ["Al", "4a", 0.4059, 0.4059, 0.4059]], "relaxed_in": "r²SCAN", "starting_structure": "a calculated one from the Materials Project"}, "values": {"resistivity_300K_microohm_cm": 31, "resistivity_rise_300K_percent_per_K": 0.37, "resistivity_77K_microohm_cm": 5.3, "resistivity_of_8nm_wire_along_best_of_three_axes_300K_microohm_cm": 79, "current_weighted_mean_free_path_300K_nm": 15, "drude_lifetime_300K_fs": 25, "electronic_thermal_conductivity_by_wiedemann_franz_300K_W_per_m_K": 24, "plasma_energy_eV": 2.5, "root_mean_square_fermi_speed_1e6_m_per_s": 0.45, "states_of_both_spins_at_fermi_level_per_eV_per_atom": 0.17, "electron_phonon_coupling_lambda": 0.17, "transport_electron_phonon_coupling": 0.18, "phonon_energy_below_which_half_of_the_transport_coupling_lies_meV": 12, "phonon_energy_below_which_half_of_the_resistivity_at_77K_lies_meV": 12}, "measured": ["The measured resistivity is 51 μΩ cm, of which about 5 μΩ cm is residual, at 300 K, by electrical transport, on a single crystal (Saini et al., arXiv:2206.01159, 2022).", "A measured resistivity includes scattering by defects, and in a magnet by spins.", "Measured: resistivity 51 μΩ cm (cubic chiral B20 (FeSi type), single crystal, 300 K, electrical transport)."], "ground_state": {"method": "r²SCAN", "program": "dft", "energy_above_hull_meV_per_atom": 0, "magnetic_order": "none"}, "notes_on_the_results": {"notes": ["Those differ slightly, which adds to the error of any difference between the runs, and can by itself fail a check.", "The values aren't for the structure given, but for the one to which it relaxes again in PBEsol without spin–orbit coupling, where its volume is 0.6% smaller.", "In μΩ cm, the resistivity is 1207 times the transport coupling, λ_tr, over the square of the plasma energy in eV, times 0.95 for how fully 300 K excites the phonons, and times 0.95 for the rest: the current favours the states that scatter least, and the bands change within kT of the Fermi level. The rise with temperature and the value at 77 K are by Ziman's formula, which at 77 K lay 10 to 80% above the full Boltzmann equation in our tests.", "The mean free path isn't scaled to the converged plasma energy, and its convergence with the mesh for the Fermi surface wasn't checked. With an eighth of the points on the mesh for the Fermi surface, the resistivity comes out within 1%, and the wire's differs by under 1%. The full mesh's density of states is within 3% of the converged one. There were 2 runs, in which the phonons' mesh, the k-points and the Fermi surface's mesh stood for supercells of the following widths. At 15, 29 and 88 Å, the Fermi surface wasn't well resolved, and λ was 0.18. The run at 15, 29 and 117 Å gave this result. The phonons' own mesh wasn't refined. The phonons were calculated directly at none of the wavevectors that would double the primitive cell, so an instability there could be missed.", "The remaining notes are on the crystal's structure and ground state.", "Learned potentials relaxed some other structures of this formula and put them higher, and DFT didn't calculate them, so one may still be lower.", "Spin–orbit coupling takes the ground state's density of states at the Fermi level from 0.14 to 0.17 per eV per atom."]}, "run_times": {"this_property": ["PBEsol single point, 2 runs (8 atoms): 4 s (686 k-points) and 5 s (5×5×5 k-mesh) on 4 vCPUs.", "PBEsol relaxation (8 atoms, 432 k-points, 5 steps): 6 s on 4 vCPUs (AMD EPYC 9R45).", "PBEsol+SOC DFPT electron–phonon coupling with its ground state, Boltzmann resistivity and Eliashberg equations (8 atoms, 6×6×6 k-mesh, 3×3×3 q-mesh, 18×18×18 fine k- and q-mesh): 2.7 h on 60 vCPUs (AMD EPYC).", "PBEsol+SOC DFPT electron–phonon coupling with its ground state, Boltzmann resistivity and Eliashberg equations (8 atoms, 6×6×6 k-mesh, 3×3×3 q-mesh, 24×24×24 fine k- and q-mesh): 22 min on 60 vCPUs (Intel Xeon).", "Together these used 181 vCPU-hours."]}}